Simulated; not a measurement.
{"formula": "Ca2GdBiO6", "space_group": "R3", "property": "electric field gradients and quadrupole couplings", "method": {"name": "r²SCAN", "program": "dft", "known_error": "In our tests on 74 crystals, none a known magnet or with a U, 83 quadrupole couplings lay typically 10% from the measured ones, but small ones can be far off, and in four salts with nearly degenerate d orbitals Fe's Mössbauer splittings were mostly 1.6 to 3 times too large."}, "notes": ["The gradients are for atoms at rest. Vzz is the tensor's principal value of largest size. A coupling is the size of eQVzz/h, for the isotope's tabulated quadrupole moment Q (Stone, IAEA, INDC(NDS)-0833, 2021, and for Bi arXiv:2503.19488). A site's number counts its element's sites in the structure's order. The gradients are calculated with harder PAW data than usual, which can change the gradients at elements other than Bi by about a tenth.", "Spin–orbit coupling is left out, which can move the gradients at and beside Gd and Bi. In our tests it moved some heavy elements' by next to nothing, and Bi's in Bi₂Se₃ by over half.", "The gradient at Gd is less sure than the known error says: in our tests on three metals, Gd's was 0.4 to 1.6 times the measured one.", "The gradients are those of the magnetic state, whose order, uneven filling of the orbitals or slight distortion can give a site a gradient or an asymmetry that the structure's symmetry forbids. Where it makes a site's atoms differ, the largest is given. An NQR line leaves out the hyperfine field of that order, which would split it.", "The remaining notes are on the crystal's structure and ground state.", "The gap in r²SCAN is typically 20 to 30% too narrow, by our tests.", "r²SCAN can choose the wrong magnetic order, or give one to a crystal that really has none."], "caution": "The crystal's structure or ground state is in some doubt; see the notes after the results.", "values": {"sites": {"Ca1": {"Vzz_1e21_V_per_m2": 3.27, "asymmetry": 0.0, "isotope": "43Ca", "quadrupole_coupling_size_MHz": 3.23, "highest_NQR_line_MHz": 0.691}, "Ca2": {"Vzz_1e21_V_per_m2": 1.84, "asymmetry": 0.0, "isotope": "43Ca", "quadrupole_coupling_size_MHz": 1.81, "highest_NQR_line_MHz": 0.388}, "Gd": {"Vzz_1e21_V_per_m2": 6.22, "asymmetry": 0.0, "isotope": "155Gd", "quadrupole_coupling_size_MHz": 191, "highest_NQR_line_MHz": 95.6}, "Bi": {"Vzz_1e21_V_per_m2": 2.31, "asymmetry": 0.0, "Vzz_axis": "along c", "isotope": "209Bi", "quadrupole_coupling_size_MHz": 23.6, "highest_NQR_line_MHz": 3.93}, "O1": {"Vzz_1e21_V_per_m2": 10.3, "asymmetry": 0.06, "isotope": "17O", "quadrupole_coupling_size_MHz": 6.4, "highest_NQR_line_MHz": 1.92}, "O2": {"Vzz_1e21_V_per_m2": 7.93, "asymmetry": 0.19, "isotope": "17O", "quadrupole_coupling_size_MHz": 4.91, "highest_NQR_line_MHz": 1.46}}}, "structure": {"cell": {"a": 5.796, "c": 14.974}, "sites": [["Ca", "3a", 0, 0, 0], ["Ca", "3a", 0, 0, 0.4971], ["Gd", "3a", 0, 0, 0.2203], ["Bi", "3a", 0, 0, 0.713], ["O", "9b", 0.0554, 0.3399, 0.7817], ["O", "9b", 0.0657, 0.6933, 0.2872]], "relaxed_in": "r²SCAN", "starting_structure": "a guess, made by putting other elements into another crystal's structure, and relaxing or resizing it with learned potentials"}, "ground_state": {"method": "r²SCAN", "program": "dft", "energy_above_hull_meV_per_atom": 6, "magnetic_order": "ferromagnetic", "kind_of_order_is_decided_in_this_method": false}, "notes_on_the_results": {"notes": ["By Löwdin's projections, Bi's p orbital along the axis of Vzz holds 0.57 electrons, and the two across it 0.57 each on average. These counts move charge from anions to cations, so they compare only between sites with like neighbours, and to about 0.03 electron. In our tests an imbalance of under 0.2 electron followed the gradient poorly.", "The remaining notes are on the crystal's structure and ground state.", "The magnetic order is undecided, since the lowest states are too close to rank with confidence.", "The gap depends on the order: in r²SCAN and on the same k-points, another state, with opposed spins and no net moment, has a gap that is 0.10 eV wider."]}, "run_times": {"this_property": ["r²SCAN single point with electric field gradients (10 atoms, 400 k-points, spin-polarised, 800 eV cutoff): 1.7 min on 16 vCPUs (Intel Xeon).", "r²SCAN single point (10 atoms, 400 k-points, spin-polarised): 46 s on 16 vCPUs (Intel Xeon).", "Together these used 39 vCPU-minutes."]}}